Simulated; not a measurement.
{"formula": "K2UO4", "space_group": "I4/mmm", "property": "relaxed structure and formation energy", "method": {"name": "r²SCAN", "program": "dft", "known_error": "On compounds of Pa to Cm in our tests, with or without rVV10, it missed over 50 measured formation enthalpies by 0.07 to 0.08 eV per atom and 147 volumes by 2.2% on average."}, "notes": ["A learned potential took the relaxation's first steps, and DFT finished it. No distortion of lower symmetry was looked for, except any that an order of spins or orbitals brings, so the crystal may be unstable against one.", "The values with spin–orbit coupling rest on a further run, with no atom moved. All the others leave it out. With Pa to Cm we haven't tested the coupling's effect on the formation energy against measurement, and it can differ much between functionals and between programs.", "The hull is built from a list of measured and predicted phases of these elements, in the same method. Most of those were relaxed by a learned potential and then loosely by DFT, which in a few left the potential's cell as it was.", "In our tests the cohesive energies of Th to Cm missed by up to 1 eV per atom.", "A label such as O1 counts that element's sites, in the structure's order.", "The formation energy is relative to bcc K, α-U and O₂ molecules.", "Uranium has no stable isotope, so this crystal is radioactive.", "Where empty 5f levels set the gap, that in r²SCAN can be far narrower than a hybrid functional's, and we haven't tested it against measurement.", "With spin–orbit coupling a gap in r²SCAN is usually too narrow, so it needn't be nearer the real one than the gap without."], "structure": {"cell": {"a": 4.34, "c": 13.2}, "sites": [["K", "4e", 0, 0, 0.3491], ["U", "2a", 0, 0, 0], ["O", "4c", 0, 0.5, 0], ["O", "4e", 0, 0, 0.146]], "relaxed_in": "r²SCAN", "before_relaxation": {"source": "a measured one from the Crystallography Open Database", "space_group": "I4/mmm", "cell": {"a": 4.335, "c": 13.13}, "sites": [["K", "4e", 0, 0, 0.352], ["U", "2a", 0, 0, 0], ["O", "4c", 0, 0.5, 0], ["O", "4e", 0, 0, 0.151]]}}, "values": {"formation_energy_eV_per_atom": -2.853, "energy_above_hull_meV_per_atom": 0, "cohesive_energy_eV_per_atom": 5.5, "band_gap_eV": 2.24, "gap_is_direct": false, "least_direct_gap_eV": 2.3, "density_g_per_cm3": 5.08, "volume_Å3_per_atom": 17.76, "magnetic_order": "none", "formation_energy_with_spin_orbit_eV_per_atom": -2.885, "band_gap_with_spin_orbit_eV": 1.67, "least_direct_gap_with_spin_orbit_eV": 1.91, "dimensions_of_bonding": 3, "is_polar": false, "nearest_neighbours_Å": {"U–O": 1.93, "K–O": 2.68}, "neighbours": {"K": "9 O (1 at 2.68, 4 at 2.95 and 4 at 3.07 Å)", "U": "6 O (2 at 1.93 and 4 at 2.17 Å, the nearest two 180° apart) [UO₆ octahedron, uneven bonds]", "O1": "2 U at 2.17 Å (180° apart) and 4 K at 2.95 Å", "O2": "1 U at 1.93 Å and 5 K (1 at 2.68 and 4 at 3.07 Å)"}, "shortest_distances_of_other_pairs_Å": {"K–U": 3.66, "K–K": 3.98}, "lowest_mixture_of_other_formulas": [{"formula": "K2U2O7", "space_group": "P2_1", "share_of_atoms": 0.524, "formation_energy_eV_per_atom": -3.075, "structure_is_from": "the Materials Project"}, {"formula": "K4UO5", "space_group": "P-1", "share_of_atoms": 0.476, "formation_energy_eV_per_atom": -2.471, "structure_is_from": "the Materials Project"}], "energy_above_that_mixture_meV_per_atom": -65}, "measured": ["Measured at an unlisted temperature: a = 4.335 Å and c = 13.130 Å (Radiokhimiya 13, 309, 1971; COD 1530199). The relaxed volume is 0.8% larger. In the measured cell, the relaxed fractional coordinates put every atom within 0.07 Å of its measured place.", "Measured: formation enthalpy -1920.7 kJ/mol (298.15 K, solution calorimetry).", "Measured: formation enthalpy -1921.3 kJ/mol (298 K).", "Measured: formation enthalpy -451.39 kcal/mol (298 K, solution-reaction calorimetry).", "Measured: volume 17.62 Å³/atom (diffraction)."], "notes_on_the_results": {"notes": ["Through its 6 O, U shares corners with 4 U (U–O–U 180°). That count leaves out K.", "Another structure of this formula, one built by analogy with a form of Na₂UO₄, in space group Pbam, lies 12 meV per atom above the crystal.", "The relaxed crystal is itself among the listed phases, one from the Materials Project, and the Materials Project or the COD lists a sample in its space group.", "No moments survive from a start with parallel spins.", "The band gap is indirect, from the zone-boundary point k = (0, 0, 1) to the zone-boundary point k = (0.5, 0.5, 0). The least direct gap lies at the zone-boundary point k = (0, 0, 1). Here k is in the reciprocal axes of the conventional cell."]}, "run_times": {"relaxation_and_ground_state": ["r²SCAN single point, 3 runs (7 atoms): from 3 s (75 k-points) to 10 s (288 k-points) on 4 vCPUs (AMD EPYC), summing to 22 s.", "r²SCAN relaxation (7 atoms, 72 k-points, 6 steps): 17 s on 4 vCPUs (AMD EPYC).", "r²SCAN single point with band energies, 2 runs (7 atoms, 72 k-points): 6 s (bands at 7 k-points) and 7 s (bands at 54 k-points) on 4 vCPUs (AMD EPYC).", "r²SCAN+SOC single point with band energies (7 atoms, 75 k-points, bands at 9 k-points): 22 s on 4 vCPUs (AMD EPYC).", "r²SCAN+SOC single point with band energies (7 atoms, 75 k-points, with a search for the band edges over many further k-points): 23 s on 16 vCPUs (AMD EPYC).", "Together these used 11 vCPU-minutes."]}}